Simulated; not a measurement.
{"formula": "Hf6RhSb2", "space_group": "P-62m", "property": "Bader charges", "method": {"name": "r²SCAN, with Bader's analysis of the density", "program": "our DFT code", "known_error": "In our tests on over 100 crystals, our DFT code's and VASP's mean charges of an element differed by 0.01 e in the median, and by about 0.3 e at most, in perchlorates, where our DFT code's match a calculation with all the electrons."}, "notes": ["Sites are numbered by element in the order of the structure's list, and are given only where an element's atoms differ by 0.05 e or more.", "A Bader charge is not an oxidation state: in a salt it's usually smaller, and in an alloy it also counts how the atoms share the space.", "Our own script averages the atoms' charges, and gives any maximum of the density on a bond between two like atoms of a non-metal or metalloid to those atoms.", "Electrons between the atoms, as in an electride, count as an atom's unless the density has a maximum there.", "The values leave out spin–orbit coupling."], "structure": {"cell": {"a": 7.782, "c": 3.599}, "sites": [["Hf", "3f", 0.4018, 0, 0], ["Hf", "3g", 0.7516, 0, 0.5], ["Rh", "1a", 0, 0, 0], ["Sb", "2d", "1/3", "2/3", 0.5]], "relaxed_in": "r²SCAN", "starting_structure": "a calculated one from the Open Quantum Materials Database"}, "values": {"mean_charges_e": {"Hf": 1.03, "Rh": -2.49, "Sb": -1.84}, "charges_of_unlike_sites_e": {"Hf1": 0.96, "Hf2": 1.1}, "mean_basin_volumes_Å3": {"Hf": 17.5, "Rh": 25.0, "Sb": 29.3}}, "ground_state": {"method": "r²SCAN", "program": "our DFT code", "energy_above_hull_meV_per_atom": 0, "magnetic_order": "none"}, "run_times": {"this_property": ["Our DFT code, r²SCAN single point with Bader charges (9 atoms, 686 k-points): 65 s on 4 vCPUs (AMD EPYC)."]}}